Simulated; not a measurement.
{"formula": "EuS", "space_group": "Fm-3m", "property": "the optical frequencies, with the atoms that move in each", "method": {"name": "lattice dynamics at Γ, starting from the crystal as relaxed in r²SCANh", "program": "our DFT code", "run_in": "r²SCANh", "as_run": ["Our DFT code calculated the vibrations at Γ from displacements in r²SCANh, for the relaxed crystal, in its magnetic order. No second code here has checked a metal's vibrations in a hybrid."], "in_general": "The harmonic frequencies at the zone centre of the primitive cell are calculated in the ground state's own method and magnetic order, for a metal or an insulator. They leave out the longitudinal shift, anharmonicity and the rest of the zone, so they can't show that a crystal is stable. Against 15 or more crystals' measurements, r²SCAN's and HSE06's highest frequency was typically 2 or 3% off, more if soft. Our DFT code gives the force constants, or VASP the forces on displaced atoms, from which our own scripts take them. The scripts impose the crystal's symmetry and the acoustic sum rule, and find the modes."}, "values": {"lowest_optical_vibration_at_Γ_in_cm⁻¹": 179, "highest_vibration_at_Γ_without_the_longitudinal_shift_in_cm⁻¹": 179}, "structure": {"cell": {"a": 5.933}, "sites": [["Eu", "4a", 0, 0, 0], ["S", "4b", 0.5, 0.5, 0.5]], "relaxed_in": "r²SCANh", "starting_structure": "a measured one from the Crystallography Open Database"}, "notes_on_the_results": {"notes": ["Our DFT code calculated the vibrations at Γ from displacements in r²SCANh, for the relaxed crystal, in its magnetic order. No second code here has checked a metal's vibrations in a hybrid.", "Optical vibrations at Γ in cm⁻¹: 179 (×3). Its kinetic energy is 83% S and 17% Eu.", "Each element's frequency in cm⁻¹, if one of its atoms moved in every primitive cell, all in step, with the other atoms held, as a root mean square over sites and directions: Eu 75 and S 163. The root mean square of all the frequencies at Γ, with the three acoustic ones as zero, is 126 cm⁻¹."]}, "run_times": {"this_calculation": ["Our DFT code, r²SCANh finite-difference Γ-point phonons with their ground state (2 atoms, 16×16×16 k-mesh, spin-polarised): 3.2 min on 32 vCPUs (AMD EPYC).", "Our DFT code, r²SCAN single point with band energies, 4 runs (2 atoms, 16×16×16 k-mesh, spin-polarised): from 11 s (bands at 8 k-points) to 19 s (bands at 413 k-points) on 4 vCPUs (Intel Xeon), summing to 55 s.", "Together these used 1.8 vCPU-hours."]}}